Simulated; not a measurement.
{"formula": "CrSb2S4Br", "space_group": "C2/m", "property": "relaxed structure and formation energy", "method": {"name": "r²SCAN+rVV10", "program": "dft", "known_error": "On layered crystals in our tests, it missed measured formation enthalpies by 0.08 eV per atom and volumes by 1.9% on average. Its competing phases and elements may have used any of our builds. Put on one zero, their energies agreed within 0.13 meV per atom in nine of ten, but about one magnetic run in fifty ended in another state."}, "notes": ["A learned potential took the relaxation's first steps, and DFT finished it. No distortion of lower symmetry was looked for, except any that an order of spins or orbitals brings, so the crystal may be unstable against one.", "The values with spin–orbit coupling rest on a further run, with no atom moved and the spins started along c. All the others leave it out.", "The hull is built from a list of measured and predicted phases of these elements, in the same method. Most of those were relaxed by a learned potential and then loosely by DFT, which in a few left the potential's cell as it was.", "In our tests the cohesive energies of 22 transition metals missed by 0.4 eV per atom on average, and a compound carries its elements' errors in proportion.", "A label such as S1 counts that element's sites, in the structure's order.", "Our list of phases has no other structure of this formula, so none was compared.", "Its gap is called direct or indirect in the zone of the magnetic cell, which is twice as large as the crystal's primitive cell and folds its bands.", "Without a U, the gap in r²SCAN+rVV10 of a compound with moments on an open d shell can be several times too narrow.", "r²SCAN+rVV10 can choose the wrong magnetic order, or give one to a crystal that really has none."], "values": {"formation_energy_eV_per_atom": -0.608, "energy_above_hull_meV_per_atom": 30, "cohesive_energy_eV_per_atom": 3.5, "band_gap_eV": 1.16, "gap_is_direct": true, "least_direct_gap_eV": 1.16, "density_g_per_cm3": 4.58, "volume_Å3_per_atom": 22.84, "magnetic_order": "antiferromagnetic", "kind_of_order_is_decided_in_this_method": true, "net_moment_μB_per_formula_unit": 0.0, "formation_energy_with_spin_orbit_eV_per_atom": -0.601, "band_gap_with_spin_orbit_eV": 1.14, "dimensions_of_bonding": 2, "is_polar": false, "nearest_neighbours_Å": {"Cr–S": 2.44, "Sb–S": 2.55, "Sb–Br": 3.16}, "neighbours": {"Cr": "6 S at 2.44 Å [CrS₆ octahedron, angles 82 to 98°]", "Sb": "5 S (2 at 2.55, 1 at 2.57 and 2 at 3.14 Å) and 2 Br at 3.16 Å", "S1": "1 Cr at 2.44 Å and 2 Sb at 2.55 Å", "S2": "2 Cr at 2.44 Å and 3 Sb (1 at 2.57 and 2 at 3.14 Å)", "Br": "4 Sb at 3.16 Å"}, "shortest_distances_of_other_pairs_Å": {"Cr–Sb": 3.65, "Cr–Cr": 3.68, "Sb–Sb": 3.68}, "lowest_mixture_of_other_formulas": [{"formula": "CrSbS3", "space_group": "Pnma", "share_of_atoms": 0.625, "formation_energy_eV_per_atom": -0.712, "structure_is_from": "the Materials Project"}, {"formula": "SbSBr", "space_group": "Pnma", "share_of_atoms": 0.375, "formation_energy_eV_per_atom": -0.518, "structure_is_from": "the Materials Project"}], "energy_above_that_mixture_meV_per_atom": 30}, "structure": {"cell": {"a": 11.956, "b": 3.682, "c": 9.335, "beta": 117.24}, "sites": [["Cr", "2a", 0, 0, 0], ["Sb", "4i", 0.2103, 0, 0.7592], ["S", "4i", 0.1587, 0, 0.2813], ["S", "4i", 0.3885, 0, 0.0502], ["Br", "2d", 0, 0.5, 0.5]], "relaxed_in": "r²SCAN+rVV10", "before_relaxation": {"source": "a calculated one, made by putting other elements into a structure from the Materials Project or the Crystallography Open Database and relaxing it with the learned potential PET-OMat", "space_group": "C2/m", "cell": {"a": 12.183, "b": 3.686, "c": 9.955, "beta": 119.24}, "sites": [["Cr", "2a", 0, 0, 0], ["Sb", "4i", 0.2037, 0, 0.7682], ["S", "4i", 0.1654, 0, 0.2667], ["S", "4i", 0.3915, 0, 0.0492], ["Br", "2d", 0, 0.5, 0.5]]}}, "notes_on_the_results": {"notes": ["Through its 6 S, Cr shares edges with 2 Cr and 6 Sb, and corners with 4 Sb. Through its 5 S and 2 Br, Sb shares faces with 2 Sb, edges with 3 Cr and 3 Sb, and corners with 2 Cr and 2 Sb.", "The strongest bonds, judged by their lengths, form layers, and the shortest contact between those is Sb–S at 3.14 Å.", "The formation energy is relative to antiferromagnetic bcc Cr, rhombohedral Sb, orthorhombic S₈ and solid Br₂."]}, "run_times": {"relaxation_and_ground_state": ["r²SCAN+rVV10 single point, 6 runs (8 atoms): from 8 s (54 k-points, spin-polarised) to 13 s (81 k-points, spin-polarised, light settings) on 4 vCPUs (Intel Xeon), summing to 61 s.", "r²SCAN+rVV10 single point, 9 runs (spin-polarised): from 7 s (16 atoms, 40 k-points, light settings) to 23 s (32 atoms, 32 k-points, light settings) on 16 vCPUs (Intel Xeon), summing to 1.8 min.", "r²SCAN+rVV10 relaxation, 5 runs (spin-polarised): from 14 s (8 atoms, 54 k-points, 9 steps) to 20 s (16 atoms, 120 k-points, 4 steps) on 16 vCPUs, summing to 79 s.", "r²SCAN+rVV10 single point with band energies, 3 runs (16 atoms, spin-polarised): from 8 s (120 k-points, bands at 5 k-points) to 24 s (120 k-points, bands at 62 k-points) on 16 vCPUs (Intel Xeon), summing to 41 s.", "r²SCAN+rVV10+SOC single point with band energies (16 atoms, 24 k-points, bands at 9 k-points): 23 s on 16 vCPUs (Intel Xeon).", "Together these used 70 vCPU-minutes."]}}